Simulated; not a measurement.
{"formula": "LiPd2Ge", "space_group": "Fm-3m", "property": "sound speeds, the Debye temperature, and rough estimates of the thermal conductivity", "method": {"name": "Christoffel's equation for sound, starting from the crystal as relaxed in revPBE+D3", "program": "dft", "run_in": "revPBE+D3", "by_quantity": ["Debye temperature, longitudinal speed of sound, transverse speed of sound: revPBE+D3, from the elastic constants"], "in_general": "The elastic constants, from strained cells in the ground state's own method, give the speeds and the Debye temperature. Cahill's model gives the conductivity of a glass, and Slack's formula a rough one for the crystal, with no scattering calculated and the anharmonicity guessed from Poisson's ratio. In our test on 51 measured crystals, with r²SCAN's elastic constants, Slack's was typically off by a factor of 2.6, either way. The ground state's own program gives the stresses. Our own scripts fit the elastic constants to them, and apply the published formulas."}, "values": {"longitudinal_sound_speed_of_a_polycrystal_in_km/s": 4.72, "shear_sound_speed_of_a_polycrystal_in_km/s": 2.12, "Debye_mean_of_the_sound_speeds_in_km/s": 2.26, "highest_sound_speed_in_any_direction_in_km/s": 5.36, "lowest_sound_speed_in_any_direction_in_km/s": 1.17, "acoustic_impedance_of_a_polycrystal_in_MRayl": 43.8, "Debye_temperature_from_the_elastic_constants_in_K": 285, "least_lattice_thermal_conductivity_at_300_K_by_Cahill's_model_in_W/(m_K)": 0.82, "lattice_thermal_conductivity_at_300_K_by_Slack's_formula_in_W/(m_K)": null}, "structure": {"cell": {"a": 5.935}, "sites": [["Li", "4a", 0, 0, 0], ["Pd", "8c", 0.25, 0.25, 0.25], ["Ge", "4b", 0.5, 0.5, 0.5]], "relaxed_in": "revPBE+D3", "starting_structure": "a calculated one from the Materials Project"}, "notes_on_the_results": {"notes": ["Sound, from the elastic constants by the DFT code's revPBE+D3: in a polycrystal 4.72 km/s lengthwise and 2.12 in shear, from a bulk modulus of 151 GPa, a shear modulus of 41.6 GPa and a density of 9.29 g/cm³. Its acoustic impedance is 43.8 MRayl.", "The three waves' speeds in km/s are 4.25, 3.06 and 3.06 along a. Over all directions they range from 1.17 to 5.36.", "Debye temperature: 285 K, from a mean speed of 2.26 km/s, which is over the single crystal's directions and weights the slowest waves most.", "Cahill's model gives 0.82 W/(m K) at 300 K for the conductivity that its lattice would have as a glass, which is roughly the least that it could have.", "In revPBE+D3 it is a metal, whose electrons carry and scatter heat, so Slack's estimate is left out."]}, "run_times": {"this_calculation": ["revPBE+D3 relaxation in a fixed cell for the elastic constants, 2 runs (4 atoms, 18×18×18 k-mesh, 3 steps): 7 to 10 s each on 16 vCPUs (AMD EPYC)."]}}